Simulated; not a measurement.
{"material": "amorphous SiO₂/largely crystalline HfO₂ with an oxide layer of 75% B and 25% Zr", "family": "dipole layers between amorphous silica and largely crystalline hafnia", "design": {"dopant": "B", "codopant": "Zr", "share": 25}, "added_cations_1e14_per_cm2": {"B": 5.44, "Zr": 1.81}, "method": "Learned potentials made this structure. NEP89 quenched the two films, and PET-MAD relaxed them, and then, with every mass set to 25 u, melted the middle of the stack at 5000 K, held it at 3200 K for 4.5 ps, cooled it to 1400 K in 9 ps and then to 100 K, and relaxed it. r²SCAN at 500 eV (PAW, Γ point, dipole correction) then relaxed it for up to 12 steps, towards 0.12 eV/Å. Atoms tagged 0 stayed where the potentials put them, and those tagged 2 moved as one body. The undoped stacks' and crystalline oxides' values were calculated beforehand in the DFT code, with the same PAW files. A threshold shift is the vacuum step of a blank, which is the same stack with a layer of HfO₂, less this stack's.", "check_against_measurements": "This method missed its check: for six elements, differences between mean shifts were 0.32 V off, where 0.25 was allowed and predicting no change gives 0.44. That supports a large change's direction, and not its size. The other quantities are unchecked. No measured shift was compared for B. No measured shift was compared for Zr.", "limits": "There is no silicon channel, gate metal or fixed charge, and the layer was put at the interface by hand. The potentials have no explicit long-range electrostatics. PET-MAD's energies favour large dipoles more than r²SCAN's do, so it probably exaggerates differences between layers. The slab's free faces can set its gap. The melt's height is fixed by an assumed volume for each oxide, which the added thickness mostly repeats.", "note": "This is one small glass. Its step scatters from glass to glass by 0.6 to 1.2 V, depending on the layer, so only the mean of many is a prediction. A state's shares are as the DFT code divides it among the atoms, and another division would give other shares.", "zero_of_the_shifts": "The blank only adds HfO₂ to HfO₂, which should shift nothing, yet its vacuum step lies 0.26 ± 0.05 V from that of the stack with no layer, for an unknown cause. So the zero of these shifts is unsure by about that much, and those from the blank were mostly more negative than the measured ones. This layer's mean shift is negative from the blank and positive from the stack with no layer, so the calculation doesn't show which way it moves a threshold.", "threshold_shift_of_all_cells_V": {"mean": -0.006, "standard_error": 0.083, "cells": 126, "mean_from_the_stack_with_no_layer": 0.252}, "r2SCAN": {"vacuum_step_hafnia_less_silica_eV": -1.794, "slab_gap_eV": 4.109, "highest_filled_state_shares": {"Si": 0.0, "O": 0.94, "Hf": 0.02, "B": 0.02, "Zr": 0.01}, "lowest_empty_state_shares": {"Si": 0.0, "O": 0.39, "Hf": 0.6, "B": 0.0, "Zr": 0.01}, "threshold_shift_V": 0.268, "largest_force_left_eV_per_angstrom": 0.036, "dopants": {"B": {"effective_coordination_number": 2.98, "oxygen_bond_angstrom": 1.366, "share_of_its_oxygens_on_Si": 0.31, "share_of_its_oxygens_on_Hf": 0.5}, "Zr": {"effective_coordination_number": 5.4, "oxygen_bond_angstrom": 2.09, "share_of_its_oxygens_on_Si": 0.0, "share_of_its_oxygens_on_Hf": 0.9}}, "Si_O_Si_bridges": 45, "oxygens_on_one_Si": 6, "O_O_bonds": 0}, "structure_from_the_learned_potentials": {"cell_angstrom": [10.5, 10.5, 29.0], "elements": "Si Si O O Si O Si O Si Si O O O O O O Si O O Si O O Si O O O O O Si O O O O Si O O Si Si O O Si O Si Si O O Si Si O O O O O O Si O O O O O O O Si O O Si O Si Si O O Si O O O Hf Hf O Hf Hf O Hf Hf O O O O O O Hf O O O O O O O O O Hf Hf O O O Hf Hf O O O Hf O O O O Hf O Hf O O Hf Hf O Hf Hf Hf Hf O O O O O Hf O Hf O O O O O Hf O O O Hf O B O B Zr O O Zr B O O O B B O O B O O O O", "tags": "101011110001111000100001101100000001100111100011101010011100011000010001112212221112122122111221222121121112122221211122121121211122221121211122111111111111111111111", "positions_angstrom": [[0.357, 5.178, 11.047], [3.743, 7.962, 6.267], [9.496, 7.673, 13.024], [6.683, 7.696, 8.162], [8.887, 6.168, 13.185], [1.419, 8.068, 9.469], [6.564, 9.694, 11.997], [2.681, 5.594, 9.221], [7.82, 4.75, 7.32], [2.595, 2.684, 7.597], [5.491, 1.182, 6.434], [3.359, 9.601, 12.762], [4.457, 6.239, 12.372], [5.742, 0.316, 12.807], [6.269, 9.863, 10.398], [7.615, 5.301, 8.839], [2.109, 6.927, 8.577], [10.08, 1.79, 8.433], [6.227, 6.741, 10.551], [6.416, 6.373, 9.047], [4.412, 10.348, 8.396], [3.906, 3.559, 7.916], [4.159, 0.345, 6.859], [8.1, 9.795, 12.364], [5.998, 8.29, 12.552], [9.396, 4.462, 7.157], [0.889, 2.294, 13.588], [4.224, 0.875, 10.805], [6.806, 7.455, 6.55], [1.114, 6.364, 7.445], [6.284, 1.548, 8.93], [2.072, 2.208, 9.033], [2.573, 7.153, 5.415], [4.028, 4.717, 9.037], [5.128, 5.672, 8.384], [0.284, 3.85, 10.121], [10.304, 7.893, 9.579], [6.64, 1.864, 7.365], [7.368, 5.939, 6.295], [1.898, 5.382, 11.622], [10.437, 1.312, 12.713], [9.828, 5.174, 12.305], [9.542, 9.108, 12.28], [9.496, 8.738, 6.622], [3.752, 9.564, 5.967], [1.523, 3.654, 6.923], [4.16, 0.456, 12.403], [0.539, 2.305, 9.684], [4.251, 4.314, 10.588], [0.493, 5.216, 5.227], [7.292, 6.033, 12.775], [6.892, 3.44, 7.088], [8.948, 1.61, 13.308], [9.544, 8.254, 8.184], [1.056, 6.641, 5.853], [10.239, 6.349, 10.081], [9.785, 8.899, 10.698], [0.24, 1.515, 11.094], [3.296, 7.754, 7.832], [2.926, 1.389, 6.706], [8.011, 1.134, 6.967], [0.106, 10.176, 12.89], [3.468, 4.997, 11.875], [10.473, 7.84, 5.67], [5.292, 7.533, 5.935], [9.605, 1.288, 6.939], [10.063, 10.273, 6.557], [5.291, 0.429, 9.639], [0.107, 3.94, 6.219], [7.954, 8.522, 6.08], [10.096, 2.412, 5.831], [5.998, 6.755, 12.126], [5.588, 2.302, 20.13], [0.357, 7.272, 17.904], [1.902, 4.021, 21.956], [8.622, 0.52, 23.338], [7.414, 2.456, 17.322], [4.62, 7.526, 21.762], [3.375, 0.522, 23.347], [6.036, 2.272, 22.237], [0.572, 4.26, 18.154], [3.269, 8.284, 14.285], [4.301, 2.698, 16.791], [9.873, 4.024, 21.751], [0.282, 2.302, 19.91], [9.872, 0.523, 21.755], [4.671, 2.275, 23.714], [5.672, 9.181, 20.148], [4.621, 0.526, 21.759], [0.789, 5.772, 22.237], [2.33, 6.535, 14.355], [3.576, 3.937, 13.037], [5.69, 4.017, 17.816], [9.87, 7.523, 21.752], [1.901, 7.524, 21.957], [5.647, 1.463, 17.574], [9.919, 2.275, 23.712], [7.479, 9.273, 23.761], [7.478, 5.768, 23.766], [6.033, 8.344, 16.717], [6.036, 9.272, 22.239], [3.158, 3.346, 18.394], [7.844, 4.397, 16.422], [2.228, 2.272, 23.773], [9.878, 7.578, 19.528], [10.06, 0.384, 19.628], [3.335, 5.691, 19.66], [2.23, 9.273, 23.772], [0.541, 9.232, 20.164], [3.374, 7.522, 23.349], [7.151, 0.522, 21.946], [4.621, 4.029, 21.762], [1.901, 0.522, 21.959], [3.063, 0.524, 19.261], [0.788, 2.272, 22.241], [2.48, 5.407, 16.452], [7.107, 5.629, 18.064], [5.894, 5.708, 20.067], [9.92, 9.268, 23.712], [8.625, 7.518, 23.338], [9.788, 4.256, 19.663], [7.478, 2.27, 23.76], [4.945, 0.449, 19.434], [4.48, 7.484, 19.586], [0.787, 9.271, 22.24], [1.824, 5.971, 18.251], [7.151, 4.022, 21.947], [2.432, 9.16, 15.79], [8.591, 6.017, 19.418], [0.69, 0.39, 17.988], [7.148, 7.52, 21.954], [3.374, 4.022, 23.348], [9.92, 5.769, 23.709], [8.624, 4.019, 23.336], [0.585, 5.887, 20.138], [2.873, 1.352, 16.723], [4.671, 5.773, 23.723], [8.153, 3.583, 18.811], [2.228, 5.773, 23.768], [4.636, 4.108, 19.654], [7.583, 7.111, 16.927], [7.318, 9.849, 17.074], [4.673, 9.275, 23.718], [6.034, 5.77, 22.245], [8.887, 5.846, 14.783], [2.058, 5.451, 15.132], [8.386, 0.948, 18.45], [8.38, 4.645, 15.182], [1.375, 2.331, 17.756], [5.348, 6.846, 17.923], [4.63, 9.466, 17.841], [2.536, 9.726, 17.663], [8.458, 2.306, 14.382], [8.025, 1.788, 15.566], [5.03, 8.11, 15.08], [3.606, 1.629, 13.338], [0.947, 3.097, 14.723], [3.972, 2.87, 13.746], [8.44, 3.67, 14.225], [0.588, 2.624, 15.953], [8.087, 10.109, 18.097], [1.4, 4.379, 14.557], [2.728, 7.921, 18.698], [8.719, 9.266, 19.002], [4.638, 3.076, 14.917]]}, "structure_after_r2SCAN": {"cell_angstrom": [10.5, 10.5, 29.0], "elements": "Si Si O O Si O Si O Si Si O O O O O O Si O O Si O O Si O O O O O Si O O O O Si O O Si Si O O Si O Si Si O O Si Si O O O O O O Si O O O O O O O Si O O Si O Si Si O O Si O O O Hf Hf O Hf Hf O Hf Hf O O O O O O Hf O O O O O O O O O Hf Hf O O O Hf Hf O O O Hf O O O O Hf O Hf O O Hf Hf O Hf Hf Hf Hf O O O O O Hf O Hf O O O O O Hf O O O Hf O B O B Zr O O Zr B O O O B B O O B O O O O", "tags": "101011110001111000100001101100000001100111100011101010011100011000010001112212221112122122111221222121121112122221211122121121211122221121211122111111111111111111111", "positions_angstrom": [[0.302, 5.122, 11.031], [3.743, 7.962, 6.267], [9.442, 7.605, 13.082], [6.683, 7.696, 8.162], [8.808, 6.109, 13.173], [1.397, 8.051, 9.484], [6.495, 9.71, 12.005], [2.683, 5.597, 9.223], [7.82, 4.75, 7.32], [2.595, 2.684, 7.597], [5.491, 1.182, 6.434], [3.312, 9.594, 12.733], [4.346, 6.32, 12.295], [5.666, 0.343, 12.801], [6.286, 9.888, 10.399], [7.615, 5.301, 8.839], [2.109, 6.927, 8.577], [10.08, 1.79, 8.433], [6.229, 6.745, 10.55], [6.416, 6.373, 9.047], [4.412, 10.348, 8.396], [3.906, 3.559, 7.916], [4.159, 0.345, 6.859], [8.013, 9.69, 12.436], [5.832, 8.324, 12.503], [9.396, 4.462, 7.157], [0.812, 2.186, 13.475], [4.202, 0.85, 10.752], [6.806, 7.455, 6.55], [1.114, 6.364, 7.445], [6.284, 1.548, 8.93], [2.072, 2.208, 9.033], [2.573, 7.153, 5.415], [4.028, 4.717, 9.037], [5.128, 5.672, 8.384], [0.228, 3.779, 10.142], [10.281, 7.851, 9.577], [6.64, 1.864, 7.365], [7.368, 5.939, 6.295], [1.845, 5.286, 11.61], [10.381, 1.214, 12.593], [9.734, 5.144, 12.255], [9.459, 9.02, 12.303], [9.496, 8.738, 6.622], [3.752, 9.564, 5.967], [1.523, 3.654, 6.923], [4.086, 0.45, 12.341], [0.545, 2.264, 9.667], [4.227, 4.298, 10.596], [0.493, 5.216, 5.227], [7.199, 6.075, 12.799], [6.892, 3.44, 7.088], [8.867, 1.596, 13.043], [9.544, 8.254, 8.184], [1.056, 6.641, 5.853], [10.242, 6.293, 10.039], [9.683, 8.784, 10.724], [0.267, 1.377, 11.006], [3.296, 7.754, 7.832], [2.926, 1.389, 6.706], [8.011, 1.134, 6.967], [0.027, 10.099, 12.867], [3.424, 4.984, 11.869], [10.473, 7.84, 5.67], [5.292, 7.533, 5.935], [9.605, 1.288, 6.939], [10.063, 10.273, 6.557], [5.297, 0.428, 9.623], [0.107, 3.94, 6.219], [7.954, 8.522, 6.08], [10.096, 2.412, 5.831], [5.924, 6.783, 12.106], [5.519, 1.977, 19.976], [0.242, 6.977, 17.767], [1.807, 3.685, 21.798], [8.526, 0.184, 23.18], [7.378, 2.172, 17.126], [4.525, 7.19, 21.605], [3.28, 0.186, 23.19], [5.94, 1.935, 22.08], [0.552, 3.942, 18.037], [3.37, 8.054, 14.069], [4.282, 2.31, 16.655], [9.777, 3.688, 21.594], [0.236, 1.97, 19.769], [9.776, 0.187, 21.598], [4.576, 1.939, 23.556], [5.616, 8.831, 19.999], [4.525, 0.19, 21.602], [0.693, 5.436, 22.08], [2.258, 6.413, 14.19], [3.7, 4.055, 13.129], [5.64, 3.66, 17.687], [9.774, 7.187, 21.595], [1.806, 7.188, 21.8], [5.648, 1.104, 17.417], [9.824, 1.938, 23.554], [7.384, 8.937, 23.604], [7.383, 5.432, 23.609], [6.007, 8.02, 16.598], [5.94, 8.936, 22.082], [3.113, 3.022, 18.201], [7.766, 4.16, 16.301], [2.133, 1.936, 23.616], [9.736, 7.269, 19.362], [10.012, 0.058, 19.451], [3.264, 5.373, 19.489], [2.134, 8.937, 23.615], [0.438, 8.892, 20.009], [3.278, 7.186, 23.192], [7.055, 0.186, 21.788], [4.526, 3.693, 21.604], [1.805, 0.186, 21.802], [3.052, 0.225, 19.091], [0.693, 1.936, 22.084], [2.372, 5.292, 16.292], [7.043, 5.301, 17.978], [5.816, 5.363, 19.918], [9.825, 8.932, 23.554], [8.529, 7.182, 23.181], [9.745, 3.928, 19.518], [7.382, 1.934, 23.603], [4.92, 0.115, 19.286], [4.401, 7.157, 19.419], [0.692, 8.935, 22.083], [1.728, 5.706, 18.112], [7.056, 3.686, 21.79], [2.542, 8.869, 15.616], [8.514, 5.653, 19.346], [0.674, 0.066, 17.839], [7.052, 7.184, 21.796], [3.278, 3.686, 23.191], [9.824, 5.433, 23.551], [8.528, 3.683, 23.179], [0.5, 5.586, 19.986], [2.824, 1.014, 16.554], [4.575, 5.437, 23.566], [8.137, 3.25, 18.628], [2.132, 5.437, 23.611], [4.554, 3.78, 19.495], [7.582, 6.846, 16.963], [7.313, 9.546, 16.825], [4.577, 8.938, 23.561], [5.938, 5.434, 22.088], [8.811, 5.676, 14.744], [1.967, 5.34, 14.976], [8.403, 0.658, 18.186], [8.248, 4.476, 15.058], [1.343, 2.025, 17.61], [5.28, 6.508, 17.771], [4.613, 9.14, 17.695], [2.514, 9.425, 17.476], [8.334, 2.208, 14.148], [7.988, 1.615, 15.327], [5.082, 7.706, 14.932], [3.474, 1.722, 13.094], [0.895, 2.975, 14.601], [3.971, 2.847, 13.659], [8.197, 3.572, 14.032], [0.61, 2.452, 15.829], [8.07, 9.822, 17.855], [1.29, 4.27, 14.414], [2.66, 7.63, 18.545], [8.638, 8.985, 18.815], [4.668, 2.814, 14.83]]}, "run_times": ["melt and quench of 2 cells with the learned potential PET-MAD, 64 runs (165 atoms): 2,003 to 8,393 s each on 4 vCPUs (AMD EPYC, Intel Xeon).", "r²SCAN relaxation, 128 runs (165 atoms): 113 to 844 s each on 16 vCPUs (AMD EPYC, Intel Xeon).", "HSE06 single point, 4 runs (165 atoms): 447 to 680 s each on 16 vCPUs (AMD EPYC, Intel Xeon)."]}